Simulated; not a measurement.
{"formula": "La3YTi4O14", "space_group": "R-3m", "property": "band gap", "method": {"name": "HSE06, without phonons or spin–orbit coupling, but for the values that name the coupling", "program": "dft"}, "values": {"band_gap_eV": 4.48, "gap_type": "direct", "valence_top_at": "Γ", "conduction_bottom_at": "Γ", "least_direct_gap_eV": 4.48, "band_gap_with_spin_orbit_eV": 4.47}, "structure": {"cell": {"a": 7.314, "c": 17.926}, "sites": [["La", "9d", 0.5, 0, 0.5], ["Y", "3a", 0, 0, 0], ["Ti", "3b", 0, 0, 0.5], ["Ti", "9e", 0.5, 0, 0], ["O", "6c", 0, 0, 0.1188], ["O", "18h", 0.1321, 0.8679, 0.441], ["O", "18h", 0.134, 0.866, 0.6902]], "relaxed_in": "r²SCAN", "starting_structure": "a calculated one from the Materials Project"}, "ground_state": {"method": "r²SCAN", "program": "dft", "energy_above_hull_meV_per_atom": 50, "band_gap_eV": 3.3, "magnetic_order": "none"}, "notes_on_the_results": {"notes": ["The gap with spin–orbit coupling is HSE06's, less the 0.01 eV that the coupling takes from the gap in r²SCAN on this structure."], "on_the_method": {"known_error": "In our tests on 35 oxides of early transition metals to which it gave over 4 eV, HSE06's gap was always wider than the measured one, mostly an edge of absorption, by 1.0 eV on average."}}, "run_times": {"this_property": ["HSE06 single point with band energies (22 atoms, 3×3×3 k-mesh, bands at 7 k-points): 45 s on 16 vCPUs (Intel Xeon Platinum 8259CL).", "r²SCAN+SOC single point with band energies (22 atoms, 50 k-points, with a search for the band edges over many further k-points): 22 s on 16 vCPUs (AMD EPYC).", "Together these used 18 vCPU-minutes.", "Of these, the runs added for a study of the band edges with spin–orbit coupling (methods run: r²SCAN+SOC) used 5.9 vCPU-minutes.", "A calculation may also rest on runs that weren't added for it."]}}